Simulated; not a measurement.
{"formula": "C12H12F3NO3S", "space_group": "P1", "property": "band gap under pressure", "method": {"name": "r²SCAN+rVV10, from cells of slightly less and more volume with the shape and atoms relaxed, at 0 K", "program": "dft", "known_error": "In our tests of r²SCAN on nine mostly stiff crystals without moments, the gap's dE/d ln V was on average 1.0 eV from the measured one and its dE/dP 7 meV per GPa, though a soft crystal's error per GPa can be many times that."}, "notes": ["Its molecules, chains or layers are only weakly bound to one another, so the modulus, and any slope per GPa, is rough.", "The remaining notes are on the crystal's structure and ground state.", "In a crystal of molecules, the gap in r²SCAN+rVV10 was typically 35 to 45% narrower than by G₀W₀ in our tests."], "caution": "The crystal's structure or ground state is in some doubt; see the notes after the results.", "structure": {"cell": {"a": 4.902, "b": 6.372, "c": 10.794, "alpha": 83.55, "beta": 74.28, "gamma": 67.28}, "sites": [["C", "1a", 0, 0, 0], ["C", "1a", 0.0169, 0.1669, 0.0674], ["C", "1a", 0.0834, 0.349, 0.7202], ["C", "1a", 0.1921, 0.3816, 0.4787], ["C", "1a", 0.1466, 0.7701, 0.0236], ["C", "1a", 0.1835, 0.1008, 0.1596], ["C", "1a", 0.3301, 0.311, 0.5927], ["C", "1a", 0.3136, 0.9474, 0.6797], ["C", "1a", 0.3108, 0.7075, 0.117], ["C", "1a", 0.3345, 0.8706, 0.1854], ["C", "1a", 0.5177, 0.0555, 0.5887], ["C", "1a", 0.52, 0.803, 0.2833], ["H", "1a", 0.1601, 0.3964, 0.795], ["H", "1a", 0.1367, 0.6433, 0.9682], ["H", "1a", 0.2018, 0.2293, 0.2112], ["H", "1a", 0.4631, 0.4154, 0.5894], ["H", "1a", 0.3722, 0.8202, 0.3809], ["H", "1a", 0.4253, 0.5284, 0.1356], ["H", "1a", 0.5958, -0.0184, 0.4934], ["H", "1a", 0.7189, 0.0141, 0.6257], ["H", "1a", 0.679, 0.6267, 0.2718], ["H", "1a", 0.6502, 0.9118, 0.2753], ["H", "1a", 0.8632, 0.4782, 0.7143], ["H", "1a", 0.9053, 0.3452, 0.0459], ["O", "1a", 0.3578, 0.7467, 0.6927], ["O", "1a", 0.5755, 0.3062, 0.9051], ["O", "1a", 0.731, 0.8995, 0.8503], ["N", "1a", 0.0613, 0.123, 0.7477], ["S", "1a", 0.8056, 0.0825, 0.8781], ["F", "1a", 0.4104, 0.3428, 0.3668], ["F", "1a", 1.0158, 0.2653, 0.4719], ["F", "1a", 1.015, 0.6037, 0.4796]], "relaxed_in": "r²SCAN+rVV10", "starting_structure": "a measured one from the Crystallography Open Database"}, "values": {"gap_slope_with_pressure_meV_per_GPa": -82.4, "gap_slope_with_log_volume_eV": 1.04, "least_direct_gap_slope_with_log_volume_eV": 1.01, "hydrostatic_bulk_modulus_GPa": 12.7}, "ground_state": {"method": "r²SCAN+rVV10", "program": "dft", "energy_above_hull_meV_per_atom": 260, "band_gap_eV": 4.22, "magnetic_order": "none"}, "notes_on_the_results": {"notes": ["With 2% less and more volume (steps of 0.02 in ln V), and the shape and atoms relaxed, the pressure changes by +0.28 and −0.23 GPa, which is a bulk modulus of 12.7 GPa. Each 1% of volume changes a by 0.39%, b by 0.22% and c by 0.30%, and the angles too.", "The r²SCAN+rVV10 gap changes by −22 meV when squeezed and by +20 meV when stretched, so dE/d ln V is 1.04 eV and dE/dP is −82.4 meV per GPa.", "The least direct gap changes by −21 meV when squeezed and by +20 meV when stretched, so its dE/d ln V is 1.01 eV and its dE/dP is −79.9 meV per GPa.", "The remaining notes are on the crystal's structure and ground state.", "The crystal's relaxation moved far from the starting structure.", "Its volume ends 10% smaller than in the measured structure from which it began. The calculation leaves out thermal and zero-point expansion."]}, "run_times": {"this_property": ["r²SCAN+rVV10 relaxation in a fixed cell, 11 runs (32 atoms, 140 k-points): from 16 s (1 step) to 1.7 min (9 steps) on 16 vCPUs, summing to 8.0 min.", "r²SCAN+rVV10 single point with band energies, 3 runs (32 atoms, 32 k-points): from 8 s (bands at 60 k-points) to 16 s (bands at 64 k-points) on 16 vCPUs (AMD EPYC), summing to 33 s.", "Together these used 2.3 vCPU-hours."]}}